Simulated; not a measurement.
{"formula": "KPbSbBr6", "space_group": "P-31c", "property": "spin–orbit splittings at the band edges", "method": {"name": "r²SCAN with spin–orbit coupling", "program": "dft", "known_error": "In our tests on 11 semiconductors with no atom heavier than tellurium, r²SCAN's split-off energies were typically 5% under the measured ones (in Carrier and Wei, arXiv:cond-mat/0403409), while its gaps are usually too narrow, and its spin splittings have had only one test against measurement (Sakano et al., arXiv:1205.3005)."}, "notes": ["The bands, and so the gap, were made self-consistent with spin–orbit coupling, with no atom moved.", "The crystal has an inversion, which with time reversal keeps every level twofold, so no band's spins are split.", "The remaining notes are on the crystal's structure and ground state.", "Without spin–orbit coupling, the gap in r²SCAN+rVV10 of a halide of Tl or Pb is typically about 10% too narrow.", "With spin–orbit coupling a gap in r²SCAN+rVV10 is usually too narrow, so it needn't be nearer the real one than the gap without."], "values": {"r²SCAN_gap_without_the_coupling_eV": 3.03, "r²SCAN_gap_with_the_coupling_eV": 2.67, "valence_top_at": "Γ", "conduction_bottom_at": "Γ", "valence_spin_splitting_meV": 0, "valence_spin_splitting_coefficient_α_eV_Å": 0, "conduction_spin_splitting_meV": 0, "conduction_spin_splitting_coefficient_α_eV_Å": 0}, "structure": {"cell": {"a": 7.509, "c": 13.553}, "sites": [["K", "2b", 0, 0, 0], ["Pb", "2c", "1/3", "2/3", 0.25], ["Sb", "2d", "2/3", "1/3", 0.25], ["Br", "12i", 0.0213, 0.3754, 0.6268]], "relaxed_in": "r²SCAN+rVV10", "starting_structure": "a calculated one from the Alexandria database"}, "ground_state": {"method": "r²SCAN+rVV10", "program": "dft", "energy_above_hull_meV_per_atom": 43, "magnetic_order": "none"}, "notes_on_the_results": {"notes": ["Without the coupling, neither edge is a threefold level that lies clear of the other bands, so no split-off energy is given."]}, "run_times": {"this_property": ["r²SCAN single point, 2 runs (18 atoms): 11 s (18 k-points) and 16 s (75 k-points) on 4 vCPUs (Intel Xeon).", "r²SCAN single point with band energies (18 atoms, 18 k-points, bands at 28 k-points): 17 s on 16 vCPUs (Intel Xeon).", "r²SCAN single point with band energies (18 atoms, 18 k-points, bands at 3 k-points): 22 s on 4 vCPUs (Intel Xeon).", "r²SCAN+SOC single point with band energies (18 atoms, 18 k-points, with a search for the band edges over many further k-points): 26 s on 16 vCPUs (Intel Xeon).", "Together these used 15 vCPU-minutes."]}}